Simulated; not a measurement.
{"formula": "KCu2F5", "space_group": "C2/c", "property": "effective masses", "method": {"name": "r²SCAN without spin–orbit coupling or phonons, as the bare bands' conductivity masses, averaged over each edge's carriers at 300 K", "program": "The DFT code and BoltzTraP2 26.3.1"}, "notes": ["A carrier's mass is the harmonic mean over directions.", "The distance to the next band is the least at one k-point, among the states within 0.1 eV of the edge.", "The moments are held in their order, which a real crystal may have lost at 300 K. Another order, even of nearly the same energy, can halve or double a heavy mass.", "Coordinates of k are in the reciprocal axes of the conventional cell.", "The remaining notes are on the crystal's structure and ground state.", "r²SCAN can choose the wrong magnetic order, or give one to a crystal that really has none."], "caution": "Some of these results are doubtful; see the notes after them.", "values": {"electron_mass_mₑ": 7.5, "electron_masses_by_direction_mₑ": {"at 20° from [101]": 4.3, "along b": 6.6, "at 6° from [10−1]": 50}, "electron_density_of_states_mass_mₑ": 13, "effective_density_of_conduction_states_at_300_K_per_cm3": 1.2e+21, "conduction_bottom_at": "near k = (0.05, 0.72, 0.17)", "distance_to_the_next_conduction_band_of_its_spin_eV": 0.05, "hole_mass_mₑ": 18, "hole_masses_by_direction_mₑ": {"at 16° from c": 13, "along b": 17, "at 16° from the normal to the bc plane": 30}, "hole_density_of_states_mass_mₑ": 14, "effective_density_of_valence_states_at_300_K_per_cm3": 1.3e+21, "valence_top_at": "Γ", "distance_to_the_next_valence_band_of_its_spin_eV": 0.55}, "structure": {"cell": {"a": 8.889, "b": 10.431, "c": 6.1, "beta": 127.78}, "sites": [["K", "4e", 0, 0.3524, 0.25], ["Cu", "4a", 0, 0, 0], ["Cu", "4c", 0.25, 0.25, 0], ["F", "4e", 0, 0.6791, 0.25], ["F", "8f", 0.1574, 0.1364, 0.2137], ["F", "8f", 0.1978, 0.1127, 0.7556]], "relaxed_in": "r²SCAN", "starting_structure": "a calculated one, made by putting other elements into a structure from the Materials Project or the Crystallography Open Database and relaxing it with the learned potential PET-OMat"}, "ground_state": {"method": "r²SCAN", "program": "dft", "energy_above_hull_meV_per_atom": 33, "magnetic_order": "antiferromagnetic"}, "notes_on_the_results": {"notes": ["The gap of these bands, 1.29 eV, is well under HSE06's, 4.56, but HSE06 can overstate the gaps of such compounds, so either may be the nearer.", "The remaining notes are on the crystal's structure and ground state.", "The crystal's relaxation began in space group Imma with 16 atoms in the primitive cell, and didn't keep that symmetry.", "Without a U, the gap in r²SCAN of a compound with moments on an open d shell can be several times too narrow."], "on_the_method": {"known_error": "We have no test on magnets or on bands as narrow as its electrons' and holes', whose masses depend strongly on the functional, and whose real carriers often hop as small polarons."}}, "run_times": {"this_property": ["r²SCAN single point with band energies, 6 runs (16 atoms, 180 k-points, spin-polarised): from 29 s (bands at 114 k-points) to 1.8 min (bands at 320 k-points) on 16 vCPUs, summing to 6.3 min.", "BoltzTraP2, band interpolation and Boltzmann transport (16 atoms, 6 bands, 518 irreducible k-points): 15 s on 4 vCPUs (Intel Xeon).", "Together these used 1.7 vCPU-hours."]}}